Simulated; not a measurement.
{"formula": "Mg2Si2AsP3", "space_group": "C2", "property": "elastic stiffness", "method": {"name": "r²SCAN, from the stresses under strains of about 1% with the atoms relaxed, at 0 K", "program": "dft", "known_error": "In our tests of r²SCAN on semiconductors and insulators without moments, the bulk modulus was typically 6% from the measured one (167 crystals), and the shear modulus 4%, mostly too high (57)."}, "notes": ["The constants are the independent ones, in Voigt's notation, with x along a and y in the plane of a and b.", "The first three moduli are a polycrystal's, as Hill's means of Reuss's and Voigt's bounds, and they give the sound speeds and the Debye temperature. The hydrostatic bulk modulus is a single crystal's, in the limit of zero pressure. The minimum conductivity is Cahill's estimate of what vibrations alone would carry in the same solid fully disordered, at high temperature, and isn't the crystal's.", "An elastically stable crystal can still have unstable vibrations.", "The remaining notes are on the crystal's structure and ground state.", "The gap in r²SCAN is typically 20 to 30% too narrow, by our tests."], "values": {"bulk_modulus_GPa": 75.5, "shear_modulus_GPa": 36.3, "young_modulus_GPa": 93.8, "poisson_ratio": 0.29, "elastically_stable": true, "elastic_constants_GPa": {"C11": 119, "C12": 59.8, "C13": 39.4, "C22": 122, "C23": 54.7, "C33": 137, "C44": 44.5, "C55": 30.3, "C66": 51.2, "C15": -23.4, "C25": 5.1, "C35": 6.4, "C46": 5.6}, "density_g_per_cm3": 2.64, "hydrostatic_bulk_modulus_GPa": 74.7, "bulk_modulus_bounds_GPa": [74.7, 76.3], "shear_modulus_bounds_GPa": [32.4, 40.2], "universal_anisotropy_index": 1.2, "bulk_over_shear_modulus": 2.08, "young_moduli_along_x_y_z_GPa": [65.5, 75.5, 108], "linear_compressibilities_along_x_y_z_per_TPa": [6.01, 3.27, 4.11], "longitudinal_sound_speed_km_per_s": 6.85, "transverse_sound_speed_km_per_s": 3.71, "mean_sound_speed_km_per_s": 4.14, "debye_temperature_K": 443, "minimum_lattice_thermal_conductivity_W_per_m_K": 1.0}, "structure": {"cell": {"a": 11.772, "b": 5.751, "c": 5.789, "beta": 118.86}, "sites": [["Mg", "4c", 0.129, 0, 0.8723], ["Si", "4c", 0.127, 0.512, 0.3821], ["As", "2a", 0, 0.2939, 0], ["P", "2b", 0, 0.7171, 0.5], ["P", "4c", 0.2502, 0.2594, 0.7063]], "relaxed_in": "r²SCAN", "starting_structure": "a calculated one from the Open Quantum Materials Database"}, "ground_state": {"method": "r²SCAN", "program": "dft", "energy_above_hull_meV_per_atom": 3, "magnetic_order": "none"}, "run_times": {"this_property": ["r²SCAN relaxation in a fixed cell for the elastic constants, 9 runs (8 atoms, 120 k-points): from 9 s (4 steps) to 38 s (5 steps) on 16 vCPUs (AMD EPYC), summing to 2.9 min."]}}